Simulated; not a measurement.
{"formula": "Cs2KPaS4", "space_group": "P2/m", "property": "refractive index and optical absorption", "method": {"name": "r²SCAN+rVV10 by independent particles, moved to HSE06's gap, without excitons, local fields, phonons or spin–orbit coupling", "program": "dft", "known_error": "In our tests on 54 crystals with direct gaps over 1.2 eV, it missed the refractive index measured below the gap by 3% on average, while Abbe numbers were about a quarter too high, and absorption near the edge was often only half the measured."}, "notes": ["If p, d or f levels of Pa form a band edge, spin–orbit coupling mixes them, which can brighten a weak or forbidden transition, though not one that parity forbids, and can shrink the spread between polarisations. r²SCAN+rVV10 misplaces the f levels of Pa, so the transitions from or to them are unreliable.", "The onsets share the error of HSE06's gap. In our three tests on gaps that end in an empty f level, HSE06 without spin–orbit coupling lay 0 to 1.1 eV above the measured optical gap.", "Coordinates of k are in the reciprocal axes of the conventional cell.", "The remaining notes are on the crystal's structure and ground state.", "Few compounds of Pa have been made, so a missing competing phase is likelier than usual.", "The gap in r²SCAN+rVV10 is typically 20 to 30% too narrow, by our tests.", "With spin–orbit coupling a gap in r²SCAN+rVV10 is usually too narrow, so it needn't be nearer the real one than the gap without."], "caution": "Some of these results are doubtful; see the notes after them.", "structure": {"cell": {"a": 7.636, "b": 4.221, "c": 8.289, "beta": 107.1}, "sites": [["Cs", "1a", 0, 0, 0], ["Cs", "1e", 0.5, 0.5, 0], ["K", "1f", 0, 0.5, 0.5], ["Pa", "1g", 0.5, 0, 0.5], ["S", "2m", 0.2877, 0, 0.6868], ["S", "2n", 0.3057, 0.5, 0.3176]], "relaxed_in": "r²SCAN+rVV10", "starting_structure": "a calculated one from the Alexandria database"}, "values": {"refractive_index_at_long_wavelengths": 2.09, "electronic_permittivity": 4.37, "refractive_index_at_589_nm": 2.2, "refractive_index_at_589_nm_by_polarisation": {"at 48° from a": 2.07, "along b": 2.24, "at 31° from c": 2.3}, "birefringence_at_long_wavelengths": 0.182, "birefringence_at_589_nm": 0.225, "abbe_number": 12, "onset_of_direct_absorption_at_1_per_μm_eV": 3.05, "onset_above_band_gap_eV": 0.32, "onset_of_direct_absorption_at_10_per_μm_eV": 3.41, "direct_absorption_at_589_nm_per_μm": 0, "efficiency_of_an_ideal_solar_cell_0.5_μm_thick_by_direct_absorption_percent": 3.7}, "ground_state": {"method": "r²SCAN+rVV10", "program": "dft", "energy_above_hull_meV_per_atom": 0, "magnetic_order": "none"}, "notes_on_the_results": {"notes": ["Every transition is moved up by 1.01 eV, which makes the least direct gap 2.92 eV, as in HSE06. The band gap in HSE06 is 2.73 eV, and without phonons nothing is absorbed between the two.", "The transition across r²SCAN+rVV10's least direct gap, at the zone-boundary point k = (0.5, 0, −0.5), is forbidden or nearly so: its Kane energy 2|p|²/m is under 0.01 eV. The first transition at that point whose mean Kane energy is 1 eV or more lies 1.77 eV higher.", "Some polarisation reaches 1 per μm at 3.03 eV, and at 3.38 eV all of them do, a spread of 0.35 eV. The first polarisation lies along b and the last at 43° from a, 90° apart.", "Up to 10 eV, the mean ε₂, smoothed by 0.1 eV, has peaks of 4.0 at 4.2 eV, 3.0 at 4.7 eV, 5.3 at 5.8 eV and 4.0 at 8.3 eV.", "Sunlight (AM1.5G) offers 3.7 mA/cm² above the band gap of 2.73 eV, of which a film 500 nm thick on a mirror, with no reflection at its front, absorbs 1.7 by direct transitions. With only the radiative loss of a perfect absorber with that gap, a film's efficiency would be 3.7%.", "Spin–orbit coupling, which is left out, narrows the least direct gap by 0.20 eV, and may move the onsets by as much. The Abbe number would be lower, with the edge so near to blue light."]}, "run_times": {"this_property": ["HSE06 single point with band energies (8 atoms, 48 k-points, bands at 6 k-points): 80 s on 16 vCPUs (Intel Xeon).", "r²SCAN+rVV10 single point with independent-particle optics (8 atoms, 72 k-points, 36-point k-mesh for the optics, 89 bands, k·p interpolation between the k-points): 62 s on 4 vCPUs (Intel Xeon).", "r²SCAN+rVV10 single point with independent-particle optics (8 atoms, 72 k-points, 1 k-point for the optics, 29 empty bands): 35 s on 4 vCPUs (Intel Xeon).", "Together these used 28 vCPU-minutes."]}}